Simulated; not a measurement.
{"formula": "Li6Y(BO3)3", "space_group": "P2_1/c", "property": "elastic stiffness", "method": {"name": "r²SCAN, from the stresses under strains of about 1% with the atoms relaxed, at 0 K", "program": "dft", "known_error": "In our tests of r²SCAN on semiconductors and insulators without moments, the bulk modulus was typically 6% from the measured one (167 crystals), and the shear modulus 4%, mostly too high (57)."}, "notes": ["The constants are the independent ones, in Voigt's notation, with x along a and y in the plane of a and b.", "The first three moduli are a polycrystal's, as Hill's means of Reuss's and Voigt's bounds, and they give the sound speeds and the Debye temperature. The hydrostatic bulk modulus is a single crystal's, in the limit of zero pressure. The minimum conductivity is Cahill's estimate of what vibrations alone would carry in the same solid fully disordered, at high temperature, and isn't the crystal's.", "An elastically stable crystal can still have unstable vibrations.", "The remaining notes are on the crystal's structure and ground state.", "The gap in r²SCAN is typically 20 to 30% too narrow, by our tests."], "values": {"bulk_modulus_GPa": 84.4, "shear_modulus_GPa": 43.4, "young_modulus_GPa": 111, "poisson_ratio": 0.28, "elastically_stable": true, "elastic_constants_GPa": {"C11": 158, "C12": 60.2, "C13": 48.4, "C22": 148, "C23": 56.0, "C33": 130, "C44": 50.4, "C55": 33.1, "C66": 50.3, "C15": 14.5, "C25": -4.3, "C35": 3.4, "C46": 8.3}, "density_g_per_cm3": 2.73, "hydrostatic_bulk_modulus_GPa": 83.7, "bulk_modulus_bounds_GPa": [83.7, 85.1], "shear_modulus_bounds_GPa": [42.0, 44.9], "universal_anisotropy_index": 0.36, "bulk_over_shear_modulus": 1.94, "young_moduli_along_x_y_z_GPa": [121, 110, 104], "linear_compressibilities_along_x_y_z_per_TPa": [3.7, 3.33, 4.93], "longitudinal_sound_speed_km_per_s": 7.22, "transverse_sound_speed_km_per_s": 3.99, "mean_sound_speed_km_per_s": 4.45, "debye_temperature_K": 618, "minimum_lattice_thermal_conductivity_W_per_m_K": 1.8}, "structure": {"cell": {"a": 7.163, "b": 16.329, "c": 6.627, "beta": 105.3}, "sites": [["Li", "4e", 0.0461, 0.0299, 0.1705], ["Li", "4e", 0.0604, 0.7047, 0.0466], ["Li", "4e", 0.1935, 0.5345, 0.0558], ["Li", "4e", 0.2148, 0.2057, 0.8659], ["Li", "4e", 0.3635, 0.0527, 0.9175], ["Li", "4e", 0.4291, 0.0035, 0.3238], ["Y", "4e", 0.4196, 0.69, 0.8476], ["B", "4e", 0.0594, 0.615, 0.689], ["B", "4e", 0.2138, 0.1208, 0.4993], ["B", "4e", 0.4151, 0.635, 0.3382], ["O", "4e", 0.0358, 0.0881, 0.4136], ["O", "4e", 0.0771, 0.6981, 0.7283], ["O", "4e", 0.1075, 0.0783, 0.9241], ["O", "4e", 0.2228, 0.5681, 0.771], ["O", "4e", 0.2396, 0.2026, 0.5566], ["O", "4e", 0.3513, 0.6851, 0.1656], ["O", "4e", 0.3804, 0.0739, 0.5392], ["O", "4e", 0.4112, 0.5524, 0.3236], ["O", "4e", 0.493, 0.6734, 0.5286]], "relaxed_in": "r²SCAN", "starting_structure": "a measured one from the Crystallography Open Database"}, "ground_state": {"method": "r²SCAN", "program": "dft", "energy_above_hull_meV_per_atom": 5, "magnetic_order": "none"}, "run_times": {"this_property": ["r²SCAN relaxation in a fixed cell for the elastic constants, 9 runs (76 atoms, 24 k-points): from 28 s (5 steps) to 79 s (6 steps) on 16 vCPUs, summing to 6.7 min."]}}